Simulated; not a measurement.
{"formula": "Cd4TeSeS2", "space_group": "I-42m", "property": "orbital make-up of the electronic states", "method": {"name": "r²SCAN+rVV10, with Löwdin's projections of the states", "program": "our DFT code", "known_error": "In our tests on 61 crystals, our DFT code and VASP agreed within 0.05 eV on a centre and 1 point on a share nine times in ten, but another choice of orbitals often changes a share by 10 to 60% of itself, and typically moves a centre by 0.1 eV, or by 0.3 for an early metal's d and 0.7 for a metal's p."}, "notes": ["Our DFT code projects the states on free atoms' orbitals, made orthogonal by Löwdin's method, and our own script averages over energy, so counts and shares are approximate.", "A shell's centre is the mean energy of the middle 80% of its filled states, over all its element's atoms, and its marks are the means around their 10% and 90% points. Its count includes its share of the bonds, so a formally empty shell has one too.", "In our tests against measurement (in arXiv:1505.05245 and arXiv:2007.11150), r²SCAN put the d states of Zn and Cd 1.6 to 3.2 eV too high.", "Energies are from the valence-band top, and states are counted down to −17 eV. A shell may have gaps between its marks, so its centre is a mean and needn't be a level. Weight in a distant band can pull a mark far out, and the centre too.", "The shares of the highest filled and the lowest empty state are means over any states that are degenerate with them. Those within 0.3 eV can differ, since a flatter band nearby can outweigh that state.", "These states are calculated without spin–orbit coupling, which would split Se 4p and Te 5p.", "The remaining notes are on the crystal's structure and ground state.", "Without spin–orbit coupling, a narrow gap in r²SCAN+rVV10 of a compound of Sb, Te, Hg or Tl can be too wide as well as too narrow.", "With spin–orbit coupling a gap in r²SCAN+rVV10 is usually too narrow, so it needn't be nearer the real one than the gap without."], "caution": "Some of these results are doubtful; see the notes after them.", "structure": {"cell": {"a": 6.09, "c": 12.104}, "sites": [["Cd", "8i", 0.2392, 0.2392, 0.3644], ["Te", "2a", 0, 0, 0], ["Se", "2b", 0, 0, 0.5], ["S", "4d", 0, 0.5, 0.25]], "relaxed_in": "r²SCAN+rVV10", "starting_structure": "a calculated one from the Alexandria database"}, "values": {"filled_shells": {"Cd 4d": {"electrons_per_atom": 10.0, "centre_eV": -7.95, "lower_mark_eV": -8.2, "upper_mark_eV": -7.5}, "Te 5s": {"electrons_per_atom": 1.9, "centre_eV": -10.5, "lower_mark_eV": -10.8, "upper_mark_eV": -6.8}, "Te 5p": {"electrons_per_atom": 5.1, "centre_eV": -1.62, "lower_mark_eV": -4.4, "upper_mark_eV": -0.4}, "Se 4p": {"electrons_per_atom": 5.2, "centre_eV": -2.07, "lower_mark_eV": -4.7, "upper_mark_eV": -0.6}, "S 3p": {"electrons_per_atom": 5.2, "centre_eV": -2.38, "lower_mark_eV": -5.0, "upper_mark_eV": -0.9}}, "shares_within_0.3_eV_of_the_valence_band_top_percent": {"Te 5p": 38, "S 3p": 27, "Se 4p": 27, "Cd 4d": 5, "the rest": 2}, "shares_within_0.3_eV_of_the_conduction_band_bottom_percent": {"Te 5s": 6, "S 3p": 5, "Te 5p": 3, "Se 4p": 2, "the rest": 84}, "shares_of_the_highest_filled_state_percent": {"Te 5p": 36, "Se 4p": 31, "S 3p": 26, "Cd 4d": 6, "the rest": 1}, "shares_of_the_lowest_empty_state_percent": {"Te 5s": 7, "the rest": 93}}, "ground_state": {"method": "r²SCAN+rVV10", "program": "our DFT code", "energy_above_hull_meV_per_atom": 24, "magnetic_order": "none"}, "notes_on_the_results": {"notes": ["At the conduction-band bottom the band is so light that few k-points lie near it, so the shares within 0.3 eV of it may be off by 10 points.", "The rest of the states lies in shells that aren't named, such as most elements' outer s, or in no orbital, as between the atoms. At the conduction-band bottom it is so large that the named shells are a poor description. Most metals' empty p shells aren't projected on, so their neighbours' counts and shares take in part of that weight."]}, "run_times": {"this_property": ["Our DFT code, r²SCAN+rVV10 single point with density of states (8 atoms, 5×5×5 k-mesh, 10×10×10 k-mesh for the density of states): 17 s on 16 vCPUs (AMD EPYC)."]}}